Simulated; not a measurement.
{"step": "Ir(Me-amd)(CO)2* → Ir(CH3NC(CH3)NCH2)(CO)2* + H*", "covered_by": "C2H5*, 8 in the cell, or 5.0 a nm²", "abbreviations": {"Me-amd": "N,N'-dimethylacetamidinate, C4H9N2"}, "face": "Ir(111)", "about": "Part of a network of reactions for the thermal atomic layer deposition of Ir on itself. The slab was cut from the crystal at rev-vdW-DF2's lattice (a = 3.859 Å), and is 11.1 Å thick, with its lowest 67% of atoms held. In rev-vdW-DF2's tests of this slab with Cl, CO and an adatom, a finer k-mesh than the energies' moved an energy of adsorption by up to 0.02 eV (1.0%), a wider cell (where the site was the same) by 0.05 eV (2.3%), and more held layers by 0.06 eV (2.9%), where the percentages are of those energies' mean size.", "method": "Plane-wave PAW DFT in our DFT code. rev-vdW-DF2 made the structures and vibrations, from starts that learned potentials proposed, and r²SCAN+rVV10, optB88-vdW and RPBE are single points on those structures. optB88-vdW is close kin to rev-vdW-DF2, so their agreement shows little. RPBE has no dispersion, so it binds large fragments too weakly, to the slab and to each other. A star marks what is adsorbed. Energies are electronic, with no zero-point energy unless they say so. PET-MAD ran with D3 dispersion. The slab is Ir150, with its lowest 100 atoms held, in a cell of 1.61 nm² by 30 Å, with a dipole correction. Its k-mesh is 2×2 shifted for structures and 3×3 shifted for energies, which are extrapolated from a Gaussian smearing of 0.2 eV. Each energy had a search for lower electronic states. rev-vdW-DF2's also tested for a magnet, and the other methods have spin only where it found one. In a bond or a structure the slab's atoms are marked (s) and the layer's (l), and z is from the slab's highest atom under the layer alone. Atoms count as bonded within 1.22 times the sum of their covalent radii plus 0.1 Å, and hollows of different stacking aren't told apart. Wavenumbers are with the slab held still, so by the reduced mass the stretch of a bond to one of its atoms is too low, by up to about half where that atom is much the lighter. The layer is held still too, so the stretch of a heavy atom's bond to one of its light atoms can be several times too low. The layer's copies are spectators, and whatever the equation names is added to them. Every structure has that same count, which stay whole on the slab but are arranged anew, and its energy is taken against the layer alone, as its own search arranged it, which needn't be the lowest way. What is added can squeeze the spectators into the rest of a small cell, which can cost more than on a wide face at this coverage. Only a metal atom that is added, bare or in a complex, may bond to spectators, and not if one of its ligands is their like. Any other bond to one counts as another species, and so as another step. Whether such a layer would form, or last at a process's temperature, isn't tested here. Each reactant and product is at its lowest found, in a cell of its own with the whole layer. But Ir(Me-amd)(CO)2* was sought by landing the free molecule, so a lower form may lie behind a barrier. A path may pass through such a form, and the values still count from the given one.", "the_layer_alone_in_rev-vdW-DF2": {"copies_by_their_bonds": {"C to 1 Ir": 8}}, "search": "The learned potential PET-MAD began 18 scans and 40 guesses with the bonds half made, tried tops in 64 further arrangements of the spectators, and refined the lowest. DFT tried 1 of its lowest paths, and a lower one may exist. Moves between sites, of the spectators too, are taken to be faster than the step.", "known_errors": ["Against 15 barriers of small molecules on Ru, Rh, Ir and NiAl, derived from measurements (three are those of functionals that match molecular beams, one of them RPBE), the mean absolute error was 0.41 eV (46% of the mean size) in rev-vdW-DF2, 0.50 (55%) in r²SCAN+rVV10, 0.35 (39%) in optB88-vdW and 0.16 (18%) in RPBE. On average rev-vdW-DF2 put the 7 from the gas 0.56 eV (77%) too low, the 5 splittings on the surface 0.29 eV (31%) too low and the 3 recombinations 0.28 eV (22%) too high. In rev-vdW-DF2, 29 differences between them of over 0.2 eV (0.87 on average) were 58% off, and 86% had the right sign. So rev-vdW-DF2 missed our pass mark (0.2 eV and 25%, with differences under 50% off and 85% right in sign). RPBE met it. Trends between faces are barely tested. No measured case had a halogen, a precursor or a large ligand, or was on Mo or a silicide.", "In all 26 whole reactions that were checked against tabulated enthalpies (of metal halides, carbonyls and RuO₄), all four methods put the way from the gaseous precursor to the film too far uphill, by a mean 1.6 to 1.9 eV a molecule (47% to 57% of the mean size). Their spread doesn't show this error, and how it's shared among the steps is unknown.", "That check is of clean faces. Among spectators only two values were checked, water's binding among O on Ru and CO's barrier to burning among O on Rh (with 0.44 of a layer, against the measured 0.5), and the mean absolute error was 0.18 eV (20% of the mean size) in rev-vdW-DF2, 0.33 (37%) in r²SCAN+rVV10, 0.18 (21%) in optB88-vdW and 0.27 (30%) in RPBE. These are too few for a pass.", "A lower arrangement may exist. A fragment that is no step's reactant has seldom had such a start.", "Of 161 random states and tops on covered faces, a search twice as long from another seed found one lower by over 0.1 eV for 29 (18%), by 1.12 eV at most, and only a higher one for 25. It found one for 1 of the 2 that had none.", "In 14 random cases with no spin in the narrower cells, VASP's r²SCAN+rVV10 gave the saddles' heights over their two ends within 0.008 eV of this program's on average (1.0% of their mean size), and 0.04 eV at worst."], "outcome": "The top is a saddle that was converged on DFT's forces, with a negative curvature along its mode. DFT relaxations from its two sides gave the structures before and after it. Those could stop at 0.05 eV/Å, so either may be a shelf and no true minimum.", "top_above_the_reactants_eV": {"covered": {"rev-vdW-DF2": 0.95, "r²SCAN+rVV10": 1.04, "optB88-vdW": 0.89, "RPBE": 1.03, "range": "0.15 eV, 15% of their mean size (0.15 eV without RPBE)"}, "clean": {"rev-vdW-DF2": 0.47, "r²SCAN+rVV10": 0.4, "optB88-vdW": 0.52, "RPBE": 1.27}}, "top_above_the_free_molecule_eV": {"covered": {"rev-vdW-DF2": -0.37, "r²SCAN+rVV10": -0.93, "optB88-vdW": -0.41, "RPBE": 3.0, "range": "3.93 eV, 334% of their mean size (0.56 eV without RPBE)", "signs": "differ, but only by RPBE's"}, "clean": {"rev-vdW-DF2": -2.92, "r²SCAN+rVV10": -3.56, "optB88-vdW": -2.84, "RPBE": -0.19}}, "rise_of_the_top_from_the_clean_face_eV": {"rev-vdW-DF2": 2.55, "r²SCAN+rVV10": 2.63, "optB88-vdW": 2.43, "RPBE": 3.18, "range": "0.75 eV, 28% of their mean size (0.20 eV without RPBE)", "signs": "agree"}, "entrance": "PET-MAD pressed the molecule through the layer onto the slab and lifted it off in several ways, and DFT relaxed only the highest point of the lowest one or two, with the height of its centre held and springs that keep its bonds from stretching far, which can raise it. A point whose layer then moved by over 0.8 Å is passed over, so the easiest way in may be lower. It lay 5.6 Å from the slab, and at 0.80 eV against the free molecule in rev-vdW-DF2. It was still 1.3 Å above the layer there, so that energy probably comes from bending the molecule or rearranging the layer, which weren't told apart. It may be a real cost of getting ready to bind, or may be the search's. The layer moved by up to 0.8 Å in that relaxation, so a point further in may lie higher.", "rates": {"about": "By transition-state theory, at kT/h over the highest in free energy of the top and the two sides, with no tunnelling, diffusion or count of equivalent paths. Where two fragments meet, a constant is per site, and is to be multiplied by both coverages. The adsorbate's atoms vibrate harmonically on a rigid slab, with imaginary modes and those under 50 cm⁻¹ raised to that, which understates the entropy of what is loosely bound. They leave out the layer's own vibrations and the entropy of its arrangements. The products apart have no energy here, so no rise to them is counted.", "°C": [200, 300, 400], "forward": {"rev-vdW-DF2_zero_point_change_to_the_top_eV": -0.16, "rev-vdW-DF2_prefactor_over_the_top_at_300_°C_per_s": "2.2e+13", "log10_rate_constant_per_s": {"rev-vdW-DF2": [4.9, 6.4, 7.5], "r²SCAN+rVV10": [3.9, 5.6, 6.9], "optB88-vdW": [5.4, 6.9, 7.9], "RPBE": [4.0, 5.7, 6.9], "range": [1.5, 1.3, 1.0], "range_without_RPBE": [1.5, 1.3, 1.0]}}, "from_the_gas": {"about": "Of an ideal gas that is trapped at every collision, and then either leaves or takes this step, on 15 sites a nm². It assumes a free way to where the path begins, which may be a ready hole in the layer, so the real chance may be orders of magnitude lower.", "collisions_per_site_and_s_at_10_Pa": [4400.0, 4000.0, 3700.0], "log10_chance_per_collision_if_the_way_in_is_free": {"rev-vdW-DF2": [-3.3, -4.0, -4.5], "r²SCAN+rVV10": [0.0, 0.0, -0.5], "optB88-vdW": [-2.9, -3.7, -4.2], "RPBE": [-39.1, -33.6, -29.7], "range": [39.1, 33.6, 29.2], "range_without_RPBE": [3.3, 4.0, 4.0]}}}, "in_rev-vdW-DF2": {"apart": {"Ir(Me-amd)(CO)2*": "Ir to 3 Ir; C to 1 Ir (×2)"}, "along_the_path": {"before": {"eV_against_the_top_on_the_structures_mesh": -0.93, "parting_C13–H14_Å": 1.1, "bonded": "Ir to 3 Ir; C to 1 Ir"}, "top": {"eV_against_the_top_on_the_structures_mesh": 0.0, "parting_C13–H14_Å": 2.02, "bonded": "Ir to 3 Ir; H to 1 Ir; C to 1 Ir"}, "after": {"eV_against_the_top_on_the_structures_mesh": -0.33, "parting_C13–H14_Å": 3.19, "bonded": "Ir to 2 Ir; H to 1 Ir; C to 1 Ir"}}, "at_the_top": {"bonds_to_the_slab_Å": {"Ir1–Ir(s)": [2.61, 2.75, 2.75], "H14–Ir(s)": [1.6], "C19–Ir(s)": [1.92]}, "own_bonds_Å": {"Ir1–N6": 2.42, "C2–N6": 1.44, "N6–C7": 1.29, "C7–C8": 1.49, "Ir1–N12": 2.13, "C7–N12": 1.4, "N12–C13": 1.3, "Ir1–C17": 1.88, "C17–O18": 1.16, "Ir1–C19": 2.07, "C19–O20": 1.19}, "bader_charge_e": 0.16, "bader_charges_e": {"Ir1": 0.58, "C2": 0.34, "N6": -1.08, "C7": 1.01, "C8": 0.01, "N12": -1.15, "C13": 0.59, "C17": 0.96, "O18": -1.12, "C19": 0.79, "O20": -1.12}, "work_function_eV": {"the_layer_alone": 4.59, "with_it": 3.83}, "wavenumbers_cm-1": "99i 57 66 79 83 86 101 107 113 126 131 140 172 201 218 282 300 308 326 337 430 438 464 478 486 500 543 562 572 602 708 781 896 934 1010 1055 1074 1119 1144 1259 1354 1375 1395 1418 1422 1438 1445 1521 1642 1768 1962 2037 2920 2942 2973 2995 3018 3055 3058 3137", "to_the_nearest_spectators_Å": ["H14–H(l) 2.13", "O20–H(l) 2.15", "H15–H(l) 2.15"], "structure_Å": "Ir1 0.00 0.00 2.12; C2 -0.89 2.27 4.88; H3 -1.83 2.85 4.96; H4 -0.61 1.92 5.89; H5 -0.10 2.92 4.51; N6 -1.03 1.14 3.99; C7 -1.90 0.21 4.14; C8 -3.02 0.11 5.13; H9 -3.13 1.05 5.68; H10 -2.83 -0.70 5.85; H11 -3.97 -0.11 4.61; N12 -1.63 -0.81 3.22; C13 -2.20 -1.97 3.21; H14 -2.98 -1.54 1.40; H15 -1.82 -2.75 2.55; H16 -2.99 -2.23 3.93; C17 1.08 -0.83 3.41; O18 1.68 -1.25 4.31; C19 1.49 1.43 2.02; O20 1.89 2.00 2.99; Ir(s) 0.14 -1.29 -0.14; Ir(s) -1.24 1.04 -0.10; Ir(s) 1.54 1.11 0.13; Ir(s) -2.63 -1.32 -0.14; H(l) -4.60 -0.58 2.40; H(l) 3.79 2.55 2.14; H(l) -1.46 -4.83 2.15"}}, "notes": ["In RPBE the reactant lies above the free molecule at this structure, so barriers and rates from that state mean little there."], "run_times": ["a search for a fragment's layers with the learned potential PET-MAD (262 atoms): 10,130 s on 16 vCPUs (Intel Xeon).", "anneals by molecular dynamics, and relaxations with a learned potential, and not DFT (206 atoms): 60 s on one shared H100.", "relaxations with a learned potential, and not DFT (206 atoms): 1 s on one shared H100.", "rev-vdW-DF2 relaxation of a slab in our DFT code, 4 runs (206 atoms): 205 to 433 s each on 16 vCPUs (AMD EPYC, Intel Xeon).", "rev-vdW-DF2 single point on a slab in our DFT code, with a search for lower electronic states, 3 runs (206 to 226 atoms): 932 to 1,492 s each on 32 vCPUs (Intel Xeon).", "a search for a fragment's poses with the learned potential PET-MAD (170 atoms): 3,272 s on 16 vCPUs (AMD EPYC).", "a search for a step's saddles with the learned potential PET-MAD, 2 runs (170 to 226 atoms): 2,171 to 4,315 s each on 16 vCPUs (AMD EPYC, Intel Xeon).", "a search for a fragment's poses among spectators with the learned potential PET-MAD (226 atoms): 4,697 s on 16 vCPUs (Intel Xeon).", "rev-vdW-DF2 search for a saddle and its ends in our DFT code, with the learned potential PET-MAD choosing the steps (226 atoms): 1,167 s on 32 vCPUs (AMD EPYC).", "r²SCAN+rVV10 single point on a slab in our DFT code, with a search for lower electronic states, 2 runs (206 to 226 atoms): 361 to 425 s each on 32 vCPUs (AMD EPYC).", "optB88-vdW single point on a slab in our DFT code, with a search for lower electronic states, 2 runs (206 to 226 atoms): 168 to 172 s each on 32 vCPUs (AMD EPYC).", "RPBE single point on a slab in our DFT code, with a search for lower electronic states, 2 runs (206 to 226 atoms): 123 to 212 s each on 32 vCPUs (AMD EPYC, Intel Xeon).", "rev-vdW-DF2 single point on a slab in our DFT code, with a search for lower electronic states (206 atoms): 131 s on 16 vCPUs (AMD EPYC).", "rev-vdW-DF2 force constants of an adsorbate by finite differences in our DFT code, 4 runs (226 atoms): 2,595 to 3,349 s each on 16 vCPUs (Intel Xeon)."]}